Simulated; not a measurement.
{"formula": "(H3O)AsF6", "space_group": "P-1", "property": "effective masses", "method": {"name": "r²SCAN+rVV10 without spin–orbit coupling or phonons, as the bare bands' conductivity masses, averaged over each edge's carriers at 300 K", "program": "The DFT code and BoltzTraP2 26.3.1"}, "notes": ["A carrier's mass is the harmonic mean over directions.", "The distance to the next band is the least at one k-point, among the states within 0.1 eV of the edge.", "A density-of-states mass gives the effective density of states at 300 K, and can lie under the conductivity mass where a band isn't parabolic.", "Coordinates of k are in the reciprocal axes of the conventional cell.", "The remaining notes are on the crystal's structure and ground state.", "In a crystal of molecules, the gap in r²SCAN+rVV10 was typically 35 to 45% narrower than by G₀W₀ in our tests."], "caution": "Some of these results are doubtful; see the notes after them.", "structure": {"cell": {"a": 4.703, "b": 6.322, "c": 7.305, "alpha": 88.12, "beta": 86.61, "gamma": 78.57}, "sites": [["H", "2i", 0.0688, 0.1345, 0.1751], ["H", "2i", 0.1206, 0.3673, 0.2396], ["H", "2i", 0.0823, 0.7657, 0.6303], ["As", "2i", 0.4786, 0.7608, 0.2575], ["O", "2i", 0.0179, 0.7322, 0.7578], ["F", "2i", 0.2446, 0.8984, 0.0941], ["F", "2i", 0.1823, 0.8217, 0.4191], ["F", "2i", 0.3051, 0.3704, 0.5746], ["F", "2i", 0.2439, 0.2997, 0.9075], ["F", "2i", 0.365, 0.5221, 0.2103], ["F", "2i", 0.4253, 0.9967, 0.6988]], "relaxed_in": "r²SCAN+rVV10", "starting_structure": "a calculated one from the Materials Project"}, "values": {"electron_mass_mₑ": 0.79, "electron_masses_by_direction_mₑ": {"at 5° from [11−1]": 0.75, "at 13° from [111]": 0.79, "at 10° from [1−10]": 0.84}, "electron_density_of_states_mass_mₑ": 0.78, "effective_density_of_conduction_states_at_300_K_per_cm3": 1.7e+19, "conduction_bottom_at": "Γ", "distance_to_the_next_conduction_band_eV": 1.03, "hole_mass_mₑ": 13, "hole_masses_by_direction_mₑ": {"at 19° from a": 6.8, "along [1−1−1]": 18, "at 13° from [01−1]": 47}, "hole_density_of_states_mass_mₑ": 10, "effective_density_of_valence_states_at_300_K_per_cm3": 8.5e+20, "valence_top_at": "zone-boundary point k = (0, 0.5, 0.5)", "distance_to_the_next_valence_band_eV": 0.01}, "ground_state": {"method": "r²SCAN+rVV10", "program": "dft", "energy_above_hull_meV_per_atom": 0, "magnetic_order": "none"}, "notes_on_the_results": {"notes": ["The remaining notes are on the crystal's structure and ground state.", "The crystal's relaxation moved far from the starting structure."], "on_the_method": {"known_error": "We have no test on crystals of molecules or on bands as narrow as its holes', whose masses depend strongly on the functional, and whose real carriers often hop as small polarons."}}, "run_times": {"this_property": ["r²SCAN+rVV10 single point with band energies, 5 runs (22 atoms, 48 k-points): from 9 s (bands at 212 k-points) to 13 s (bands at 320 k-points) on 16 vCPUs (AMD EPYC), summing to 56 s.", "BoltzTraP2, band interpolation and Boltzmann transport (22 atoms, 7 bands, 613 irreducible k-points): 10 s on 4 vCPUs (Intel Xeon).", "Together these used 16 vCPU-minutes."]}}